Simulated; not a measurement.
{"formula": "CaPtCuGa2", "space_group": "P4/nmm", "property": "electric field gradients and quadrupole couplings", "method": {"name": "r²SCAN", "program": "dft", "known_error": "These runs use's own PAW data, which differ from the ground state's."}, "notes": ["The gradients are for atoms at rest. Vzz is the tensor's principal value of largest size. A coupling is the size of eQVzz/h, for the isotope's tabulated quadrupole moment Q (Stone, IAEA, INDC(NDS)-0833, 2021). A site's number counts its element's sites in the structure's order.", "Spin–orbit coupling is left out, which can move the gradients at and beside Pt. In our tests it moved some heavy elements' by next to nothing, and Bi's in Bi₂Se₃ by over half.", "We haven't compared a gradient at Pt with measurement, so the known error doesn't cover it."], "caution": "Some of these results are doubtful; see the notes after them.", "structure": {"origin_choice": 2, "cell": {"a": 4.29, "c": 9.921}, "sites": [["Ca", "2c", 0.25, 0.25, 0.2436], ["Pt", "2c", 0.25, 0.25, 0.637], ["Cu", "2a", 0.75, 0.25, 0], ["Ga", "2b", 0.75, 0.25, 0.5], ["Ga", "2c", 0.25, 0.25, 0.8859]], "relaxed_in": "r²SCAN", "starting_structure": "a calculated one from the Open Quantum Materials Database"}, "values": {"sites": {"Ca": {"Vzz_1e21_V_per_m2": 1.54, "asymmetry": 0.0, "isotope": "43Ca", "quadrupole_coupling_size_MHz": 1.52, "highest_NQR_line_MHz": 0.326}, "Pt": {"Vzz_1e21_V_per_m2": -4.09, "asymmetry": 0.0, "Vzz_axis": "along c (towards a neighbouring Ga)"}, "Cu": {"Vzz_1e21_V_per_m2": 3.95, "asymmetry": 0.0, "isotope": "63Cu", "quadrupole_coupling_size_MHz": 21.0, "highest_NQR_line_MHz": 10.5}, "Ga1": {"Vzz_1e21_V_per_m2": -1.27, "asymmetry": 0.0, "isotope": "69Ga", "quadrupole_coupling_size_MHz": 5.26, "highest_NQR_line_MHz": 2.63}, "Ga2": {"Vzz_1e21_V_per_m2": -2.35, "asymmetry": 0.0, "isotope": "69Ga", "quadrupole_coupling_size_MHz": 9.74, "highest_NQR_line_MHz": 4.87}}}, "ground_state": {"method": "r²SCAN", "program": "dft", "energy_above_hull_meV_per_atom": 18, "magnetic_order": "none"}, "notes_on_the_results": {"notes": ["By Löwdin's projections in the DFT code, Pt's d orbitals hold 9.04 electrons, and dxy + dx²−y² − (dxz + dyz)/2 − dz² is +0.02, with z along the axis of Vzz. These counts move charge from anions to cations, so they compare only between sites with like neighbours, and to about 0.03 electron. A positive imbalance makes Vzz more positive, but uneven p orbitals, which aren't counted, often outweigh it.", "The gradient at Pt is what is left of large parts that cancel.", "At Ca, Cu, Ga1 and Ga2, a coarser mesh of k-points may change the gradient by up to a quarter, or by 0.04 × 10²¹ V/m² where it is small."]}, "run_times": {"this_property": ["r²SCAN single point with electric field gradients (10 atoms, 2,250 k-points): 67 s on 4 vCPUs (Intel Xeon).", "r²SCAN single point with electric field gradients on a coarser k-mesh as a check (10 atoms, 1,024 k-points): 25 s on 4 vCPUs (Intel Xeon).", "r²SCAN single point (10 atoms, 486 k-points): 28 s on 4 vCPUs (AMD EPYC).", "Together these used 8.0 vCPU-minutes."]}}